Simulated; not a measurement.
{"formula": "La2PdZn", "space_group": "P2_1/m", "property": "orbital make-up of the electronic states", "method": {"name": "r²SCAN, with Löwdin's projections of the states", "program": "our DFT code", "known_error": "In our tests on 61 crystals, our DFT code and VASP agreed within 0.05 eV on a centre and 1 point on a share nine times in ten, but another choice of orbitals often changes a share by 10 to 60% of itself, and typically moves a centre by 0.1 eV, or by 0.3 for an early metal's d and 0.7 for a metal's p."}, "notes": ["Our DFT code projects the states on free atoms' orbitals, made orthogonal by Löwdin's method, and our own script averages over energy, so counts and shares are approximate.", "A shell's centre is the mean energy of the middle 80% of its filled states, over all its element's atoms, and its marks are the means around their 10% and 90% points. Its count includes its share of the bonds, so a formally empty shell has one too.", "In our tests against measurement (in arXiv:1505.05245 and arXiv:2007.11150), r²SCAN put the d states of Zn and Cd 1.6 to 3.2 eV too high.", "Energies are from the Fermi level, and states are counted down to −12 eV, or −17 for La 5d and Zn 3d. A shell may have gaps between its marks, so its centre is a mean and needn't be a level. Weight in a distant band can pull a mark far out, and the centre too.", "Densities of states are of both spins, and are converged to about 5%, except beside narrow peaks and in dips. Those at the Fermi level are averaged over about 0.1 eV, so beside a steep edge they take in its tail.", "The rest of the states lies in shells that aren't named, such as most elements' outer s, or in no orbital, as between the atoms. Most metals' empty p shells aren't projected on, so their neighbours' counts and shares take in part of that weight.", "The d shell of La is wide enough to take in part of the neighbours' states, so its weight in the filled states and at the Fermi level can be too high.", "The f shell of La is empty in the free atom, so its count is mixed in from other states, and its weight in the filled states and at the Fermi level depends much on the projection."], "caution": "The crystal's structure or ground state is in some doubt; see the notes after the results.", "values": {"filled_shells": {"La 5d": {"electrons_per_atom": 2.3, "centre_eV": -1.65, "lower_mark_eV": -4.2, "upper_mark_eV": -0.2}, "La 4f": {"electrons_per_atom": 0.1, "centre_eV": -1.61, "lower_mark_eV": -3.9, "upper_mark_eV": -0.1}, "Pd 4d": {"electrons_per_atom": 9.2, "centre_eV": -3.35, "lower_mark_eV": -3.8, "upper_mark_eV": -2.8}, "Zn 3d": {"electrons_per_atom": 9.9, "centre_eV": -7.35, "lower_mark_eV": -7.4, "upper_mark_eV": -7.3}}, "states_at_the_fermi_level_per_eV_per_atom": 0.81, "mean_states_per_eV_per_atom_in_ranges_from_the_fermi_level": {"−1.5 to 0 eV": 0.65, "−0.3 to 0 eV": 0.85, "0 to 0.3 eV": 0.89, "0 to 1.5 eV": 1.2}, "shares_at_the_fermi_level_percent": {"La 5d": 69, "La 4f": 7, "Pd 4d": 4, "the rest": 20}, "states_at_the_fermi_level_per_eV_per_atom_of_its_element": {"La 5d": 1.12, "La 4f": 0.11, "Pd 4d": 0.14, "Zn 3d": 0.01}}, "structure": {"cell": {"a": 6.096, "b": 4.718, "c": 8.002, "beta": 112.09}, "sites": [["La", "2e", 0.1843, 0.25, 0.4229], ["La", "2e", 0.7152, 0.25, 0.9295], ["Pd", "2e", 0.1726, 0.25, 0.7877], ["Zn", "2e", 0.6272, 0.25, 0.2886]], "relaxed_in": "r²SCAN", "starting_structure": "a calculated one from the Alexandria database"}, "ground_state": {"method": "r²SCAN", "program": "our DFT code", "energy_above_hull_meV_per_atom": 29, "magnetic_order": "none"}, "notes_on_the_results": {"notes": ["Within 1.5 eV of the Fermi level the density of states, per eV and atom and averaged over about 0.1 eV, is highest (1.54) at +1.15 eV. Within 1.5 eV of the Fermi level it is lowest (0.17) at the lower end of that range.", "The remaining notes are on the crystal's structure and ground state.", "Learned potentials relaxed some other structures of this formula and put them higher, and DFT didn't calculate them, so one may still be lower."]}, "run_times": {"this_property": ["Our DFT code, r²SCAN single point with density of states (8 atoms, 280 k-points, 1,512-point k-mesh for the density of states): 47 s on 16 vCPUs (AMD EPYC)."]}}